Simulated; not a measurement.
{"formula": "SrY4Pd5", "space_group": "P4/mmm", "property": "relaxed structure and formation energy", "method": {"name": "r²SCAN", "program": "dft", "known_error": "On alloys and other crystals with few anions or none in our tests, it missed measured formation enthalpies by 0.05 eV per atom and volumes by 1.5% on average. Its competing phases and elements may have used any of our builds. Put on one zero, their energies agreed within 0.13 meV per atom in nine of ten, but about one magnetic run in fifty ended in another state."}, "notes": ["A learned potential took the relaxation's first steps, and DFT finished it. No distortion of lower symmetry was looked for, except any that an order of spins or orbitals brings, so the crystal may be unstable against one.", "The hull is built from a list of measured and predicted phases of these elements, in the same method. Most of those were relaxed by a learned potential and then loosely by DFT, which in a few left the potential's cell as it was.", "In our tests the cohesive energies of 22 transition metals missed by 0.4 eV per atom on average, and a compound carries its elements' errors in proportion.", "The states at the Fermi level are averaged over about 0.1 eV.", "A label such as Y1 counts that element's sites, in the structure's order.", "Our list of phases has no other structure of this formula, so none was compared."], "structure": {"cell": {"a": 3.529, "c": 17.862}, "sites": [["Sr", "1a", 0, 0, 0], ["Y", "2g", 0, 0, 0.2077], ["Y", "2g", 0, 0, 0.403], ["Pd", "1d", 0.5, 0.5, 0.5], ["Pd", "2h", 0.5, 0.5, 0.1229], ["Pd", "2h", 0.5, 0.5, 0.3075]], "relaxed_in": "r²SCAN", "before_relaxation": {"source": "a calculated one from the Alexandria database", "space_group": "P4/mmm", "cell": {"a": 3.537, "c": 18.087}, "sites": [["Sr", "1a", 0, 0, 0], ["Y", "2g", 0, 0, 0.207], ["Y", "2g", 0, 0, 0.4029], ["Pd", "1d", 0.5, 0.5, 0.5], ["Pd", "2h", 0.5, 0.5, 0.1214], ["Pd", "2h", 0.5, 0.5, 0.3071]]}}, "values": {"formation_energy_eV_per_atom": -0.834, "energy_above_hull_meV_per_atom": 26, "cohesive_energy_eV_per_atom": 4.71, "band_gap_eV": 0.0, "states_at_fermi_level_per_eV_per_atom": 0.57, "unenhanced_sommerfeld_coefficient_mJ_per_K2_per_mol_of_atoms": 1.33, "density_g_per_cm3": 7.28, "volume_Å3_per_atom": 22.24, "magnetic_order": "none", "dimensions_of_bonding": 3, "is_polar": false, "nearest_neighbours_Å": {"Y–Pd": 2.92, "Sr–Pd": 3.32}, "neighbours": {"Sr": "8 Pd at 3.32 Å, 4 Sr at 3.53 Å and 2 Y at 3.71 Å", "Y1": "8 Pd (4 at 2.92 and 4 at 3.07 Å), 5 Y (1 at 3.49 and 4 at 3.53 Å) and 1 Sr at 3.71 Å", "Y2": "8 Pd (4 at 3.02 and 4 at 3.04 Å) and 6 Y (1 at 3.47, 1 at 3.49 and 4 at 3.53 Å)", "Pd1": "8 Y at 3.04 Å and 6 Pd (2 at 3.44 and 4 at 3.53 Å)", "Pd2": "4 Y at 2.92 Å, 5 Pd (1 at 3.30 and 4 at 3.53 Å) and 4 Sr at 3.32 Å", "Pd3": "8 Y (4 at 3.02 and 4 at 3.07 Å) and 6 Pd (1 at 3.30, 1 at 3.44 and 4 at 3.53 Å)"}, "lowest_mixture_of_other_formulas": [{"formula": "YPd", "space_group": "Cmcm", "share_of_atoms": 0.6, "formation_energy_eV_per_atom": -0.921, "structure_is_from": "the Materials Project"}, {"formula": "Y3Pd4", "space_group": "R-3", "share_of_atoms": 0.233, "formation_energy_eV_per_atom": -0.933, "structure_is_from": "the Materials Project"}, {"formula": "Sr3Pd2", "space_group": "R-3", "share_of_atoms": 0.167, "formation_energy_eV_per_atom": -0.538, "structure_is_by_analogy": true}], "energy_above_that_mixture_meV_per_atom": 26}, "notes_on_the_results": {"notes": ["The formation energy is relative to fcc Sr (ferromagnetic in r²SCAN, unlike the real metal; the moments lower that metal by about 8 meV per Sr atom), hcp Y (ferromagnetic in r²SCAN, unlike the real metal; the moments lower that metal by about 40 meV per Y atom) and fcc Pd (ferromagnetic in r²SCAN, unlike the real metal; the moments lower that metal by about 10 meV per Pd atom).", "No lower state came from starting with parallel or opposed spins."]}, "run_times": {"relaxation_and_ground_state": ["The learned potential PET-MAD, first guess at the structure, which DFT may not use (10 atoms): 11 s on 4 vCPUs (Intel Xeon).", "r²SCAN single point, 11 runs: from 9 s (10 atoms, 144 k-points, light settings) to 38 s (20 atoms, 72 k-points, spin-polarised, light settings) on 4 vCPUs (AMD EPYC), summing to 3.9 min.", "r²SCAN relaxation (10 atoms, 256 k-points, 5 steps): 9 s on 16 vCPUs (AMD EPYC).", "r²SCAN single point with band energies (10 atoms, 256 k-points, bands at 130 k-points): 11 s on 16 vCPUs (AMD EPYC).", "Together these used 22 vCPU-minutes."]}}